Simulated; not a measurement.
{"formula": "Cs2Bi2USe6", "space_group": "C2/m", "property": "effective masses", "method": {"name": "r²SCAN+rVV10 without spin–orbit coupling or phonons, as the bare bands' conductivity masses, averaged over each edge's carriers at 300 K", "program": "The DFT code and BoltzTraP2 26.3.1"}, "notes": ["A carrier's mass is the harmonic mean over directions.", "The distance to the next band is the least at one k-point, among the states within 0.1 eV of the edge.", "The moments are held in their order, which a real crystal may have lost at 300 K. Another order, even of nearly the same energy, can halve or double a heavy mass.", "Values are capped at 50 mₑ. A heavier mass is only rough, and the interpolation's noise can make it far too light.", "In reality an actinide's 5f bands are much changed by spin–orbit coupling and by correlation, which are left out, so the figures for any edge that is made of them are only a rough guide.", "The remaining notes are on the crystal's structure and ground state.", "A partly filled 5f shell has several states in r²SCAN, and a calculation can end in one that is up to 0.1 eV per atom above the lowest, with another gap and another ranking of the magnetic orders.", "The ground state's moments on uranium are the spins alone, without the orbital moments that spin–orbit coupling brings. The real moments on uranium, and their order, may be quite different, or they may vanish.", "r²SCAN puts the filled 5f levels of uranium too high and the empty ones too low, so the real gap may be much wider than r²SCAN's.", "The ground state's band edges weren't searched for again with spin–orbit coupling, so its gap with that may be too wide. The ground state's two gaps alone don't show whether spin–orbit coupling has inverted the bands.", "With spin–orbit coupling a gap in r²SCAN+rVV10 is usually too narrow, unless the bands are inverted, so it needn't be nearer the real one than the gap without.", "r²SCAN+rVV10 can choose the wrong magnetic order, or give one to a crystal that really has none."], "caution": "Some of these results are doubtful; see the notes after them.", "structure": {"cell": {"a": 7.329, "b": 12.641, "c": 8.849, "beta": 106.53}, "sites": [["Cs", "4g", 0, 0.1699, 0], ["Bi", "4h", 0, 0.3315, 0.5], ["U", "2c", 0, 0, 0.5], ["Se", "4i", 0.2595, 0, 0.3132], ["Se", "8j", 0.2294, 0.1611, 0.6896]], "relaxed_in": "r²SCAN+rVV10", "starting_structure": "a calculated one from the Alexandria database"}, "values": {"electron_mass_mₑ": 34, "electron_masses_by_direction_mₑ": {"at 5° from a": 23, "along b": 34, "at 5° from the normal to the ab plane": "over 50"}, "electron_density_of_states_mass_mₑ": 14, "effective_density_of_conduction_states_at_300_K_per_cm3": 1.3e+21, "distance_to_the_next_conduction_band_of_its_spin_eV": 0.0, "hole_mass_mₑ": 28, "hole_masses_by_direction_mₑ": {"along a": 11, "along b": "over 50", "normal to the ab plane": "over 50"}, "hole_density_of_states_mass_mₑ": 13, "effective_density_of_valence_states_at_300_K_per_cm3": 1.2e+21, "distance_to_the_next_valence_band_of_its_spin_eV": 0.0}, "ground_state": {"method": "r²SCAN+rVV10", "program": "dft", "energy_above_hull_meV_per_atom": 0, "magnetic_order": "antiferromagnetic"}, "notes_on_the_results": {"notes": ["Electrons: 23.4 mₑ at 5° from a, 33.6 along b and 67 at 5° from the normal to the ab plane, with a harmonic mean of 34.3. Their density-of-states mass, with all bands and valleys, is 14.2 mₑ. At the edge's own wavevector, the next band of its spin lies 0.08 eV higher. Among the states within 0.1 eV of the edge, that vertical distance falls to zero.", "Holes: 10.6 mₑ along a, 120 along b and 340 normal to the ab plane, with a harmonic mean of 28.2. Their density-of-states mass, with all bands and valleys, is 13.2 mₑ. At the edge's own wavevector, the next band of its spin lies 0.06 eV lower. Among the states within 0.1 eV of the edge, that vertical distance falls to zero.", "The gap of these bands, 1.05 eV, is well under HSE06's, 2.46, so their edges may be other states than the real ones, or have other shapes.", "The magnetic cell is twice as large as the crystal's primitive cell. That folds the bands, so the next band can be the same one, brought from another wavevector.", "A check of the slopes at some points suggests that the interpolation makes the electrons about 12% too heavy.", "The remaining notes are on the crystal's structure and ground state.", "The spins lie 7.3 Å or more apart and hardly couple, so they would be paramagnetic at all but the lowest temperatures."], "on_the_method": {"known_error": "We have no test on magnets or on bands as narrow as its electrons' and holes', whose masses depend strongly on the functional, and whose real carriers often hop as small polarons."}}, "run_times": {"this_property": ["r²SCAN+rVV10 single point with band energies, 4 runs (22 atoms, 60 k-points, spin-polarised): from 94 s (bands at 24 k-points) to 8.8 min (bands at 320 k-points) on 16 vCPUs (Intel Xeon), summing to 19 min.", "BoltzTraP2, band interpolation and Boltzmann transport (22 atoms, 10 bands, 118 irreducible k-points): 3 s on 4 vCPUs (AMD EPYC).", "Together these used 5.1 vCPU-hours."]}}